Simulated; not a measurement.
{"formula": "C2H9Ag2N2S3Sb", "space_group": "Pc", "property": "electronic permittivity and Born charges", "method": {"name": "HSE06 perturbation theory, with the ions held, on the structure from r²SCAN+rVV10", "program": "dft", "known_error": "In our tests of HSE06 on 19 crystals without moments, the electronic permittivity was typically 2% from the measured one, and at worst 35% too low, but no tested crystal was molecular or hydrogen-bonded."}, "notes": ["The indices and the reflectance, at normal incidence, hold well below the gap and above the vibrations, and the polarisability is by Clausius and Mossotti's relation. A single permittivity is a mean over directions, and the single index and the reflectance follow from the mean electronic permittivity. The principal indices are listed lowest first, and the birefringence is their spread.", "Tensors have x along a and y in the plane of a and b, and a Born tensor is that of the atom at its site's listed position, with a row for each direction of the field. An element's sites are numbered in the structure's order.", "The structure's stability wasn't tested in HSE06.", "The values leave out spin–orbit coupling.", "The remaining notes are on the crystal's structure and ground state.", "r²SCAN+rVV10 puts Cu's and Ag's filled d levels too high, so such a compound's gap is typically 0.6 to 1.1 eV too narrow, and can close."], "structure": {"cell": {"a": 6.103, "b": 11.89, "c": 7.395, "beta": 119.11}, "sites": [["Ag", "2a", 0, 0.1046, 0], ["Ag", "2a", 0.4094, 0.115, 0.91], ["Sb", "2a", 0.5943, 0.1062, 0.4942], ["C", "2a", 0.1471, 0.4829, 0.7966], ["C", "2a", 0.9059, 0.4496, 0.1853], ["N", "2a", 0.1093, 0.3721, 0.7015], ["N", "2a", 0.9395, 0.339, 0.2863], ["H", "2a", 0.0692, 0.2913, 0.2686], ["H", "2a", 0.2054, 0.478, 0.9621], ["H", "2a", 0.275, 0.3296, 0.7595], ["H", "2a", 0.2967, 0.4729, 0.2844], ["H", "2a", 0.7518, 0.4935, 0.191], ["H", "2a", 0.7739, 0.2944, 0.2274], ["H", "2a", 0.8529, 0.4362, 0.023], ["H", "2a", 0.9948, 0.3248, 0.7364], ["H", "2a", 1.0049, 0.3509, 0.4496], ["S", "2a", 0.0155, 0.1004, 0.5368], ["S", "2a", 0.3906, 0.2323, 0.1961], ["S", "2a", 0.6533, 0.2365, 0.7694]], "relaxed_in": "r²SCAN+rVV10", "starting_structure": "a measured one from the Crystallography Open Database"}, "values": {"electronic_permittivity": 4.55, "refractive_index": 2.13, "principal_refractive_indices": [1.943, 2.19, 2.254], "birefringence": 0.312, "reflectance_below_the_gap": 0.131, "electronic_polarisability_Å3_per_formula_unit": 30.3, "electronic_permittivity_tensor": [[4.9, 0, 0.14], [0, 3.77, 0], [0.14, 0, 4.98]], "born_charges_e": [{"site": "Ag1", "mean": 0.71, "tensor": [[0.76, 0.2, 0.16], [0.02, 0.57, -0.02], [0.28, -0.14, 0.79]]}, {"site": "Ag2", "mean": 0.97, "tensor": [[1.14, 0.18, 0.08], [0.04, 0.55, -0.03], [-0.13, 0.04, 1.21]]}, {"site": "Sb", "mean": 2.44, "tensor": [[2.93, -0.67, -0.09], [-0.44, 1.01, -0.09], [0.24, -0.21, 3.39]]}, {"site": "C1", "mean": 0.45, "tensor": [[0.18, -0.08, -0.07], [-0.03, 0.92, 0.2], [-0.05, 0.17, 0.25]]}, {"site": "C2", "mean": 0.4, "tensor": [[0.2, 0.06, -0.12], [-0.04, 0.72, -0.29], [-0.06, -0.21, 0.27]]}, {"site": "N1", "mean": -1.13, "tensor": [[-0.9, 0.07, 0.18], [0.04, -1.28, -0.1], [0.16, -0.18, -1.22]]}, {"site": "N2", "mean": -1.03, "tensor": [[-1.05, -0.07, 0.24], [-0.08, -0.88, -0.2], [0.2, -0.09, -1.17]]}, {"site": "H1", "mean": 0.54, "tensor": [[0.92, -0.33, -0.19], [-0.5, 0.4, 0.13], [-0.06, 0.06, 0.28]]}, {"site": "H2", "mean": -0.06, "tensor": [[0.06, 0.01, 0.03], [0.05, -0.01, -0.1], [0.05, -0.07, -0.22]]}, {"site": "H3", "mean": 0.39, "tensor": [[0.57, -0.18, -0.06], [-0.32, 0.3, -0.05], [-0.12, -0.04, 0.3]]}, {"site": "H4", "mean": 0.01, "tensor": [[-0.11, 0.04, 0.02], [0.11, 0.06, 0.01], [0, -0.01, 0.07]]}, {"site": "H5", "mean": 0.03, "tensor": [[-0.08, 0.05, 0.04], [0.11, 0.08, 0.01], [0.01, 0.02, 0.08]]}, {"site": "H6", "mean": 0.53, "tensor": [[0.92, 0.34, 0.09], [0.5, 0.34, 0.18], [0, 0.03, 0.33]]}, {"site": "H7", "mean": 0.04, "tensor": [[0.07, -0.02, 0.03], [-0.01, 0.13, 0.05], [0.06, 0.06, -0.09]]}, {"site": "H8", "mean": 0.39, "tensor": [[0.56, 0.26, 0.05], [0.37, 0.33, -0.03], [0.06, -0.02, 0.27]]}, {"site": "H9", "mean": 0.77, "tensor": [[0.27, 0, -0.36], [-0.02, 0.32, 0.31], [-0.3, 0.24, 1.72]]}, {"site": "S1", "mean": -1.75, "tensor": [[-2.96, 0.01, -0.25], [0.23, -0.75, 0.03], [-0.47, -0.1, -1.53]]}, {"site": "S2", "mean": -1.84, "tensor": [[-1.69, 0.08, -0.25], [0, -1.34, 0.22], [-0.14, 0.71, -2.48]]}, {"site": "S3", "mean": -1.85, "tensor": [[-1.82, 0.25, 0.46], [0.04, -1.48, -0.34], [0.28, -0.7, -2.25]]}]}, "ground_state": {"method": "r²SCAN+rVV10", "program": "dft", "energy_above_hull_meV_per_atom": 50, "magnetic_order": "none"}, "notes_on_the_results": {"notes": ["Light that passes straight through the layers has indices of 2.190 and 2.254, which differ by 0.064."]}, "run_times": {"this_property": ["HSE06 single point (38 atoms, 12 k-points): 52 s on 16 vCPUs (Intel Xeon).", "HSE06 DFPT permittivity and Born charges with their ground state (38 atoms, 12 k-points, further k-points of its own for the field's response): 4.2 min on 32 vCPUs (Intel Xeon).", "Together these used 2.4 vCPU-hours."]}}